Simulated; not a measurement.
{"formula": "La3CuO6", "space_group": "Cmc2_1", "property": "infrared spectrum", "method": {"name": "r²SCAN, from the harmonic vibrations at Γ and the Born charges, with those charges from Berry phases, and with the electronic permittivity in HSE06", "program": "dft", "known_error": "In our tests of r²SCAN on 200 measured infrared and Raman lines of 41 crystals, half of the frequencies were within 1.6% and nine in ten within 7%, soft ones worst, but no intensity was compared with a measurement; none of those tests was on a magnet."}, "notes": ["In our tests HSE06's electronic permittivity was 5% below the measured one in MnO, and 7 to 25% below PBEsol+U's in four oxides.", "By symmetry, the optical modes are 13A2, seen in Raman spectra alone; and 16A1 + 12B1 + 16B2, seen in both Raman and infrared spectra.", "Only a few kinds of bond are examined in naming a mode's motion, so it may also stretch others.", "The lines are at their harmonic, transverse frequencies. Stability away from Γ wasn't calculated. Intensities are areas, averaged over directions and for a mole of the formula as it's written. A relative one has the largest as 100, and is null where symmetry forbids the line. Brackets give the direction of the field that is absorbed. Only the main shares of the kinetic energy are given.", "The remaining notes are on the crystal's structure and ground state.", "r²SCAN can choose the wrong magnetic order, or give one to a crystal that really has none."], "caution": "The crystal's structure or ground state is in some doubt; see the notes after the results.", "values": {"infrared_active_lines": 44, "strongest_line_cm-1": 280, "its_intensity_km_per_mol": 1446, "total_intensity_km_per_mol": 7776, "highest_polar_longitudinal_frequency_cm-1": 595, "lines": [{"frequency_cm-1": 66, "symmetry": "A2", "relative_intensity": null, "raman_active": true, "kinetic_energy": "La 83%"}, {"frequency_cm-1": 90, "symmetry": "B1 (∥ a)", "relative_intensity": 0, "raman_active": true, "kinetic_energy": "La 95%"}, {"frequency_cm-1": 97, "symmetry": "A1 (∥ c)", "relative_intensity": 0, "raman_active": true, "kinetic_energy": "Cu 63%, O 21%, La 16%"}, {"frequency_cm-1": 101, "symmetry": "B2 (∥ b)", "relative_intensity": 2, "raman_active": true, "kinetic_energy": "La 90%"}, {"frequency_cm-1": 105, "symmetry": "B1 (∥ a)", "relative_intensity": 0, "raman_active": true, "kinetic_energy": "La 89%"}, {"frequency_cm-1": 105, "symmetry": "A2", "relative_intensity": null, "raman_active": true, "kinetic_energy": "La 94%"}, {"frequency_cm-1": 110, "symmetry": "A1 (∥ c)", "relative_intensity": 0, "raman_active": true, "kinetic_energy": "La 91%"}, {"frequency_cm-1": 120, "symmetry": "A1 (∥ c)", "relative_intensity": 0, "raman_active": true, "kinetic_energy": "La 96%"}, {"frequency_cm-1": 120, "symmetry": "A2", "relative_intensity": null, "raman_active": true, "kinetic_energy": "Cu 46%, La 36%, O 18%"}, {"frequency_cm-1": 127, "symmetry": "B2 (∥ b)", "relative_intensity": 0, "raman_active": true, "kinetic_energy": "La 94%"}, {"frequency_cm-1": 137, "symmetry": "B2 (∥ b)", "relative_intensity": 8, "raman_active": true, "kinetic_energy": "Cu 62%, La 22%, O 16%", "motion": "shifts CuO₄ groups"}, {"frequency_cm-1": 137, "symmetry": "B1 (∥ a)", "relative_intensity": 20, "raman_active": true, "kinetic_energy": "Cu 51%, La 31%, O 19%", "motion": "shifts CuO₄ groups"}, {"frequency_cm-1": 138, "symmetry": "A2", "relative_intensity": null, "raman_active": true, "kinetic_energy": "La 71%"}, {"frequency_cm-1": 144, "symmetry": "A1 (∥ c)", "relative_intensity": 3, "raman_active": true, "kinetic_energy": "La 75%"}, {"frequency_cm-1": 151, "symmetry": "A2", "relative_intensity": null, "raman_active": true, "kinetic_energy": "La 95%"}, {"frequency_cm-1": 154, "symmetry": "B2 (∥ b)", "relative_intensity": 5, "raman_active": true, "kinetic_energy": "Cu 48%, La 35%, O 17%"}, {"frequency_cm-1": 167, "symmetry": "A1 (∥ c)", "relative_intensity": 25, "raman_active": true, "kinetic_energy": "Cu 36%, O 33%, La 31%", "motion": "shifts CuO₄ groups"}, {"frequency_cm-1": 180, "symmetry": "B2 (∥ b)", "relative_intensity": 1, "raman_active": true, "kinetic_energy": "La 90%"}, {"frequency_cm-1": 196, "symmetry": "B1 (∥ a)", "relative_intensity": 0, "raman_active": true, "kinetic_energy": "O 53%, La 40%"}, {"frequency_cm-1": 204, "symmetry": "A2", "relative_intensity": null, "raman_active": true, "kinetic_energy": "O 95%", "motion": "turns CuO₄ groups"}, {"frequency_cm-1": 211, "symmetry": "B2 (∥ b)", "relative_intensity": 0, "raman_active": true, "kinetic_energy": "La 69%, O 20%"}, {"frequency_cm-1": 216, "symmetry": "A1 (∥ c)", "relative_intensity": 0, "raman_active": true, "kinetic_energy": "O 73%, La 17%"}, {"frequency_cm-1": 217, "symmetry": "B1 (∥ a)", "relative_intensity": 2, "raman_active": true, "kinetic_energy": "O 50%, La 49%"}, {"frequency_cm-1": 225, "symmetry": "A1 (∥ c)", "relative_intensity": 1, "raman_active": true, "kinetic_energy": "La 75%, O 22%"}, {"frequency_cm-1": 242, "symmetry": "A2", "relative_intensity": null, "raman_active": true, "kinetic_energy": "O 90%", "motion": "turns CuO₄ groups"}, {"frequency_cm-1": 244, "symmetry": "B2 (∥ b)", "relative_intensity": 53, "raman_active": true, "kinetic_energy": "O 86%", "motion": "bends CuO₄ groups"}, {"frequency_cm-1": 250, "symmetry": "B1 (∥ a)", "relative_intensity": 69, "raman_active": true, "kinetic_energy": "O 86%", "motion": "bends CuO₄ groups"}, {"frequency_cm-1": 256, "symmetry": "A1 (∥ c)", "relative_intensity": 7, "raman_active": true, "kinetic_energy": "O 88%", "motion": "stretches La–O"}, {"frequency_cm-1": 257, "symmetry": "A2", "relative_intensity": null, "raman_active": true, "kinetic_energy": "O 92%", "motion": "bends CuO₄ groups"}, {"frequency_cm-1": 258, "symmetry": "B1 (∥ a)", "relative_intensity": 0, "raman_active": true, "kinetic_energy": "O 96%", "motion": "turns CuO₄ groups"}, {"frequency_cm-1": 260, "symmetry": "A1 (∥ c)", "relative_intensity": 2, "raman_active": true, "kinetic_energy": "O 88%", "motion": "stretches La–O"}, {"frequency_cm-1": 264, "symmetry": "B2 (∥ b)", "relative_intensity": 40, "raman_active": true, "kinetic_energy": "O 83%", "motion": "bends CuO₄ groups"}, {"frequency_cm-1": 271, "symmetry": "B2 (∥ b)", "relative_intensity": 4, "raman_active": true, "kinetic_energy": "O 97%", "motion": "turns CuO₄ groups"}, {"frequency_cm-1": 280, "symmetry": "A1 (∥ c)", "relative_intensity": 100, "raman_active": true, "kinetic_energy": "O 87%", "motion": "stretches La–O"}, {"frequency_cm-1": 284, "symmetry": "B1 (∥ a)", "relative_intensity": 1, "raman_active": true, "kinetic_energy": "O 97%", "motion": "stretches La–O"}, {"frequency_cm-1": 292, "symmetry": "B1 (∥ a)", "relative_intensity": 29, "raman_active": true, "kinetic_energy": "O 93%", "motion": "stretches La–O"}, {"frequency_cm-1": 303, "symmetry": "A2", "relative_intensity": null, "raman_active": true, "kinetic_energy": "O 97%", "motion": "stretches La–O"}, {"frequency_cm-1": 321, "symmetry": "A2", "relative_intensity": null, "raman_active": true, "kinetic_energy": "O 94%", "motion": "stretches La–O"}, {"frequency_cm-1": 326, "symmetry": "A1 (∥ c)", "relative_intensity": 4, "raman_active": true, "kinetic_energy": "O 84%, Cu 15%", "motion": "bends CuO₄ groups"}, {"frequency_cm-1": 333, "symmetry": "A1 (∥ c)", "relative_intensity": 52, "raman_active": true, "kinetic_energy": "O 95%", "motion": "stretches La–O"}, {"frequency_cm-1": 336, "symmetry": "B1 (∥ a)", "relative_intensity": 18, "raman_active": true, "kinetic_energy": "O 96%", "motion": "stretches La–O"}, {"frequency_cm-1": 340, "symmetry": "B2 (∥ b)", "relative_intensity": 18, "raman_active": true, "kinetic_energy": "O 86%", "motion": "stretches La–O"}, {"frequency_cm-1": 353, "symmetry": "A2", "relative_intensity": null, "raman_active": true, "kinetic_energy": "O 98%", "motion": "stretches La–O"}, {"frequency_cm-1": 365, "symmetry": "B2 (∥ b)", "relative_intensity": 3, "raman_active": true, "kinetic_energy": "O 96%", "motion": "stretches La–O"}, {"frequency_cm-1": 435, "symmetry": "B1 (∥ a)", "relative_intensity": 0, "raman_active": true, "kinetic_energy": "O 87%"}, {"frequency_cm-1": 444, "symmetry": "A1 (∥ c)", "relative_intensity": 0, "raman_active": true, "kinetic_energy": "O 87%", "motion": "stretches Cu–O antisymmetrically"}, {"frequency_cm-1": 445, "symmetry": "B2 (∥ b)", "relative_intensity": 0, "raman_active": true, "kinetic_energy": "O 83%, Cu 17%", "motion": "stretches Cu–O antisymmetrically"}, {"frequency_cm-1": 459, "symmetry": "B2 (∥ b)", "relative_intensity": 9, "raman_active": true, "kinetic_energy": "O 91%", "motion": "stretches Cu–O antisymmetrically"}, {"frequency_cm-1": 460, "symmetry": "A1 (∥ c)", "relative_intensity": 26, "raman_active": true, "kinetic_energy": "O 87%", "motion": "stretches Cu–O antisymmetrically"}, {"frequency_cm-1": 465, "symmetry": "A2", "relative_intensity": null, "raman_active": true, "kinetic_energy": "O 92%", "motion": "stretches Cu–O antisymmetrically"}, {"frequency_cm-1": 470, "symmetry": "B2 (∥ b)", "relative_intensity": 5, "raman_active": true, "kinetic_energy": "O 99%", "motion": "stretches La–O"}, {"frequency_cm-1": 503, "symmetry": "B1 (∥ a)", "relative_intensity": 16, "raman_active": true, "kinetic_energy": "O 95%", "motion": "stretches La–O"}, {"frequency_cm-1": 509, "symmetry": "A1 (∥ c)", "relative_intensity": 11, "raman_active": true, "kinetic_energy": "O 95%", "motion": "stretches La–O"}, {"frequency_cm-1": 511, "symmetry": "A2", "relative_intensity": null, "raman_active": true, "kinetic_energy": "O 95%", "motion": "stretches La–O"}, {"frequency_cm-1": 538, "symmetry": "A1 (∥ c)", "relative_intensity": 1, "raman_active": true, "kinetic_energy": "O 98%", "motion": "stretches Cu–O symmetrically"}, {"frequency_cm-1": 542, "symmetry": "B2 (∥ b)", "relative_intensity": 1, "raman_active": true, "kinetic_energy": "O 98%", "motion": "stretches Cu–O symmetrically"}, {"frequency_cm-1": 557, "symmetry": "B2 (∥ b)", "relative_intensity": 0, "raman_active": true, "kinetic_energy": "O 97%", "motion": "stretches La–O"}]}, "structure": {"cell": {"a": 9.367, "b": 11.782, "c": 5.731}, "sites": [["La", "4a", 0, 0.1058, 0], ["La", "8b", 0.1941, 0.3924, 0.036], ["Cu", "4a", 0, 0.3112, 0.5675], ["O", "4a", 0, 0.2865, 0.2427], ["O", "4a", 0, 0.4522, 0.7315], ["O", "8b", 0.1499, 0.2424, 0.7395], ["O", "8b", 0.159, 0.0108, 0.2718]], "relaxed_in": "r²SCAN", "starting_structure": "a calculated one from the Alexandria database"}, "ground_state": {"method": "r²SCAN", "program": "dft", "energy_above_hull_meV_per_atom": 85, "magnetic_order": "ferromagnetic"}, "notes_on_the_results": {"notes": ["The Born charges, as means over directions and each element's atoms, are 4.23 for La, 1.47 for Cu and −2.36 for O. A line's dipole needn't follow from the mean Born charges, since their principal values run from 0.65 to 2.99 for Cu and from −3.94 to −1.66 for O.", "The remaining notes are on the crystal's structure and ground state.", "Another structure of this formula, one from OQMD in space group P2/m, lies 83 meV per atom below the crystal.", "Without a U, the gap in r²SCAN of a compound with moments on an open d shell can be several times too narrow."]}, "run_times": {"this_property": ["r²SCAN finite-difference Γ-point phonons with their ground state (20 atoms, 120 k-points, spin-polarised): 18 min on 16 vCPUs (Intel Xeon).", "r²SCAN single point with Berry-phase polarisation, 35 runs (20 atoms, 175 k-points, spin-polarised): 30 s to 2.3 min each on 16 vCPUs, summing to 45 min.", "HSE06 single point (20 atoms, 32 k-points, spin-polarised): 61 s on 16 vCPUs (AMD EPYC).", "HSE06 DFPT permittivity and Born charges with their ground state (20 atoms, 32 k-points, further k-points of its own for the field's response, spin-polarised): 13 min on 32 vCPUs (Intel Xeon).", "Together these used 24 vCPU-hours."]}}